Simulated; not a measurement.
{"formula": "KTeF6", "space_group": "R-3m", "property": "magnetic ground state among collinear orders", "method": {"name": "r²SCAN", "program": "dft", "known_error": "On insulators without a U in our tests, it told rightly whether a magnet has a net moment or is an antiferromagnet in 124 of 135, missed measured ordered moments by 0.4 μB on average, and gave an order to 9 of 22 that really have none. Its competing phases and elements may have used any of our builds. Put on one zero, their energies agreed within 0.13 meV per atom in nine of ten, but about one magnetic run in fifty ended in another state."}, "notes": ["The moments are spins alone, and a site's is that within a sphere whose radius is about 0.4 of its atom's shortest bond.", "The values leave out spin–orbit coupling."], "caution": "Some of these results are doubtful; see the notes after them.", "values": {"magnetic_order": "antiferromagnetic", "kind_of_order_is_decided_in_this_method": true, "net_moment_μB_per_formula_unit": 0.0, "site_moments_μB": {"Te": [0.14, -0.14], "F": [0.11, -0.11]}, "list_of_orders": [{"order": "the ground state's order (spins opposed in none of the F–F pairs at 2.83 Å and half at 2.86 Å)", "energy_meV_per_magnetic_atom": -1.9}, {"order": "spins opposed in none of the F–F pairs at 2.83 Å and 2/3 at 2.86 Å", "energy_meV_per_magnetic_atom": -1.7}, {"order": "spins opposed in none of the F–F pairs at 2.83 Å and all at 2.86 Å", "energy_meV_per_magnetic_atom": -1.4}, {"order": "spins opposed in none of the F–F pairs at 2.83 Å and 1/3 at 2.86 Å", "energy_meV_per_magnetic_atom": -1.3}, {"order": "parallel spins", "energy_meV_per_magnetic_atom": 0}]}, "structure": {"cell": {"a": 7.666, "c": 7.528}, "sites": [["K", "3a", 0, 0, 0], ["Te", "3b", 0, 0, 0.5], ["F", "18h", 0.1178, 0.8822, 0.6566]], "relaxed_in": "r²SCAN", "starting_structure": "a calculated one from the Alexandria database"}, "ground_state": {"method": "r²SCAN", "program": "dft", "energy_above_hull_meV_per_atom": 91}, "notes_on_the_results": {"notes": ["By their coarse meshes of k-points, the list's energies can be several meV off.", "The crystal's relaxation began in space group C2/m with 8 atoms in the primitive cell, and ended within 0.03 Å of the higher symmetry of space group R-3m.", "Spins are parallel out to 2.83 Å, and opposed in half of the F–F pairs at 2.87 Å and in all at 2.96 Å. Each spin is spread over several atoms or lies between them. The spin density's absolute value adds up to 1.06 μB per formula unit, and the moments within atomic spheres, without their signs, to 0.81. The state that counts as parallel spins has a net moment of 1.00 μB per formula unit.", "This is the lowest state found from eight collinear starts. The list's distances and energies, per Te or F atom, are from rougher runs with fewer k-points, on the structure relaxed from parallel spins. With the two compared states relaxed and with the full k-points, this state lies 1.9 meV per Te or F atom below parallel spins. The list leaves out the starts that lost their opposed spins, or that were compared only on other k-points.", "Where a spin is spread over several atoms, as here, the gap in r²SCAN was typically about half of HSE06's in our tests.", "By the formula's charges, its Te has a partly filled s shell, so in the real crystal those ions may split into two valences, and have no moments. In our tests the lowest forms of BaBiO₃, SrBiO₃ and BiO₂ had two Bi sites and no moments."]}}